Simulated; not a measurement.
{"series": "Interstitial H at the interface, for amorphous HfO₂ between electrodes, by the electrode", "what_changes": "the electrode", "about": "These values are gathered from the members' own records, and the series may have further members that aren't given here. A pair of members is compared in the methods that have both. The methods disagree on it if two put it in opposite orders, each by more than any stated margin, and it's otherwise too close to tell if one is within that margin. Signs are counted likewise. A percentage is null where the mean size is within the margin. Agreement between methods doesn't show that they're right.", "quantities": [{"quantity": "the formation energy at the electrode's Fermi level, with atoms from their elements, in eV", "methods_and_checks": ["Plane-wave PAW DFT, with waves that fade out about a cutoff of 510 eV and end at 561, a shifted 2×2×1 k-mesh and 0.2 eV of Gaussian smearing, extrapolated to none. The meta-GGA r²SCAN relaxed all the atoms, and so did the screened hybrid HSE06 for a defect that was put over 3.5 Å into the oxide. The other values, with the meta-GGA LAK's and the GGA PBEsol's, are single points on r²SCAN's structures. Each functional's last run had a search for lower electronic states, and a free spin unless a note says otherwise. A hybrid gives the oxide the widest gap of these, and is the least suited to the metal. Against 10 measured barriers for electrons, in stacks with stoichiometric interfaces, HSE06 was 1.34 eV off on average (42% of their size), mostly too low. That failed our check, as it did no better between like cases than predicting no change. Against 8 measured barriers for electrons, in stacks with oxidised interfaces, HSE06 was 0.80 eV off on average (25% of their size), mostly too low. That failed our check, as it did no better between like cases than predicting no change. A defect's shift of the barrier had the measured sign in 9 of 9 cases in HSE06, as a median over sites, though 7 of those medians were under 0.1 eV. No formation energy or size of a shift was checked. The members also differ in their sites' own bonding. Each stack has its own density, of 6 to 11 × 10¹³ defects per cm², and no energy is corrected to a lone defect."], "members": [{"member": "Pt(111), 1.9 Å from the electrode's outer plane at interface 1", "note": "With a free spin HSE06 makes a false magnet of this electrode (0.46 μB on its average atom), so its values here have no spin. With a free spin LAK makes a false magnet of this electrode (0.43 μB on its average atom), so its values here have no spin. ", "HSE06": -1.0, "LAK": -0.76, "r²SCAN": -0.86, "PBEsol": -1.0}, {"member": "Ru(0001), 1.1 Å from the electrode's outer plane at interface 1", "note": "With a free spin HSE06 makes a false magnet of this electrode (0.26 μB on its average atom), so its values here have no spin. ", "HSE06": -0.54, "LAK": -0.35, "r²SCAN": -0.5, "PBEsol": -0.68}, {"member": "TaN(001) with 4.8 more O per nm², 1.8 Å from the electrode's outer plane at interface 1", "HSE06": 0.34, "LAK": 0.26, "r²SCAN": 0.28, "PBEsol": 0.22}, {"member": "TaN(001), 2.1 Å from the electrode's outer plane at interface 1", "note": "The barrier's shift is this form's, and not the defect's in general. In r²SCAN another form, in which no atom has left its site, is 0.22 eV higher, and at this cell's density shifts it by −0.04 eV instead of +0.11. ", "HSE06": -0.53, "LAK": -0.65, "r²SCAN": -0.6, "PBEsol": -0.41}, {"member": "TiN(001) with 5.2 more O per nm², 2.4 Å from the electrode's outer plane at interface 1", "note": "In r²SCAN this glass's bands lie about 0.3 eV higher in its middle than near its faces, which a charged defect feels, and which the given edges average out. ", "HSE06": -0.45, "LAK": -0.29, "r²SCAN": -0.38, "PBEsol": -0.64}, {"member": "TiN(001), 1.6 Å from the electrode's outer plane at interface 1", "note": "In r²SCAN the bonding also changed over 5 Å from the defect (O207–Hf219, O208–Hf222 and Hf195–O242), which is particular to this model, and the bands' shifts include that dipole. Atoms there moved by up to 0.9 Å, so in another cell the energy could differ by half an eV or more. The barrier's shift is this form's, and not the defect's in general. In r²SCAN another form, in which no atom has left its site, is 1.13 eV higher, and at this cell's density shifts it by −0.06 eV instead of +0.27. ", "HSE06": -0.61, "LAK": -0.82, "r²SCAN": -0.65, "PBEsol": -0.51}, {"member": "TiN(111) with 5.2 more O per nm², 0.9 Å from the electrode's outer plane at interface 1", "note": "In r²SCAN the bonding also changed over 5 Å from the defect (Hf171–O235 and Hf171–O217), which is particular to this model, and the bands' shifts include that dipole. In PBEsol the oxide's inner atoms hold a little charge at the Fermi level, in the tails of the electrode's states or in states of their own. The clean oxide has filled states of its own in its gap, 0.7 and 1.3 eV under the Fermi level in r²SCAN. With a free spin HSE06 makes a false magnet of this electrode (0.12 μB on its average atom), so its values here have no spin. The Ti-ended electrode has taken more than the further oxygen, and has left three or four neutral O vacancies through the film, so this oxide is reduced, and most of its inner sites lie near one. ", "HSE06": -0.83, "LAK": -0.68, "r²SCAN": -0.68, "PBEsol": -0.67}, {"member": "Ti₃AlC(001), 0.9 Å from the electrode's outer plane at interface 1", "note": "In r²SCAN and PBEsol the oxide's inner atoms hold a little charge at the Fermi level, in the tails of the electrode's states or in states of their own. With a free spin HSE06 makes a false magnet of this electrode (0.10 μB on its average atom), so its values here have no spin.", "HSE06": -0.32, "LAK": -0.35, "r²SCAN": -0.38, "PBEsol": -0.46}, {"member": "W(110) with 6.2 more O per nm², 1.2 Å from the electrode's outer plane at interface 1", "HSE06": -0.51, "LAK": -0.5, "r²SCAN": -0.54, "PBEsol": -0.64}, {"member": "W(110), 1.6 Å from the electrode's outer plane at interface 1", "note": "In r²SCAN this glass's bands lie about 0.3 eV lower in its middle than near its faces, which a charged defect feels, and which the given edges average out. ", "HSE06": -0.79, "LAK": -0.72, "r²SCAN": -0.74, "PBEsol": -0.81}], "agreement": {"margin": 0.05, "all methods": {"on_each_member's_sign": {"agree": 10, "disagree": 0}, "on_each_pair's_order": {"agree": 22, "disagree": 10, "too_close_to_tell": 13}}, "LAK against HSE06": {"on_each_member's_sign": {"agree": 10, "disagree": 0}, "on_each_pair's_order": {"agree": 34, "disagree": 4, "too_close_to_tell": 7}, "mean_difference": 0.038, "mean_absolute_difference_as_percent_of_the_mean_size": 21.3, "mean_absolute_difference_in_changes_between_members_as_percent_of_their_mean_size": 45.5}, "r²SCAN against HSE06": {"on_each_member's_sign": {"agree": 10, "disagree": 0}, "on_each_pair's_order": {"agree": 38, "disagree": 0, "too_close_to_tell": 7}, "mean_difference": 0.019, "mean_absolute_difference_as_percent_of_the_mean_size": 12.0, "mean_absolute_difference_in_changes_between_members_as_percent_of_their_mean_size": 24.8}, "PBEsol against HSE06": {"on_each_member's_sign": {"agree": 10, "disagree": 0}, "on_each_pair's_order": {"agree": 30, "disagree": 4, "too_close_to_tell": 11}, "mean_difference": -0.036, "mean_absolute_difference_as_percent_of_the_mean_size": 18.9, "mean_absolute_difference_in_changes_between_members_as_percent_of_their_mean_size": 37.8}}}, {"quantity": "the shift of the electron barrier at the nearer interface, scaled in proportion to 10¹⁴ defects per cm², in eV", "methods_and_checks": ["Plane-wave PAW DFT, with waves that fade out about a cutoff of 510 eV and end at 561, a shifted 2×2×1 k-mesh and 0.2 eV of Gaussian smearing, extrapolated to none. The meta-GGA r²SCAN relaxed all the atoms, and so did the screened hybrid HSE06 for a defect that was put over 3.5 Å into the oxide. The other values, with the meta-GGA LAK's and the GGA PBEsol's, are single points on r²SCAN's structures. Each functional's last run had a search for lower electronic states, and a free spin unless a note says otherwise. A hybrid gives the oxide the widest gap of these, and is the least suited to the metal. Against 10 measured barriers for electrons, in stacks with stoichiometric interfaces, HSE06 was 1.34 eV off on average (42% of their size), mostly too low. That failed our check, as it did no better between like cases than predicting no change. Against 8 measured barriers for electrons, in stacks with oxidised interfaces, HSE06 was 0.80 eV off on average (25% of their size), mostly too low. That failed our check, as it did no better between like cases than predicting no change. A defect's shift of the barrier had the measured sign in 9 of 9 cases in HSE06, as a median over sites, though 7 of those medians were under 0.1 eV. No formation energy or size of a shift was checked. The members also differ in their sites' own bonding. Each stack has its own density, of 6 to 11 × 10¹³ defects per cm², and no energy is corrected to a lone defect."], "members": [{"member": "Pt(111), 1.9 Å from the electrode's outer plane at interface 1", "note": "With a free spin HSE06 makes a false magnet of this electrode (0.46 μB on its average atom), so its values here have no spin. With a free spin LAK makes a false magnet of this electrode (0.43 μB on its average atom), so its values here have no spin. ", "HSE06": -0.19, "LAK": -0.17, "r²SCAN": -0.16, "PBEsol": -0.13}, {"member": "Ru(0001), 1.1 Å from the electrode's outer plane at interface 1", "note": "With a free spin HSE06 makes a false magnet of this electrode (0.26 μB on its average atom), so its values here have no spin. ", "HSE06": 0.02, "LAK": 0.01, "r²SCAN": 0.01, "PBEsol": 0.01}, {"member": "TaN(001) with 4.8 more O per nm², 1.8 Å from the electrode's outer plane at interface 1", "HSE06": 0.09, "LAK": 0.08, "r²SCAN": 0.08, "PBEsol": 0.09}, {"member": "TaN(001), 2.1 Å from the electrode's outer plane at interface 1", "note": "The barrier's shift is this form's, and not the defect's in general. In r²SCAN another form, in which no atom has left its site, is 0.22 eV higher, and at this cell's density shifts it by −0.04 eV instead of +0.11. ", "HSE06": 0.14, "LAK": 0.14, "r²SCAN": 0.14, "PBEsol": 0.14}, {"member": "TiN(001) with 5.2 more O per nm², 2.4 Å from the electrode's outer plane at interface 1", "note": "In r²SCAN this glass's bands lie about 0.3 eV higher in its middle than near its faces, which a charged defect feels, and which the given edges average out. ", "HSE06": -0.1, "LAK": -0.09, "r²SCAN": -0.09, "PBEsol": -0.08}, {"member": "TiN(001), 1.6 Å from the electrode's outer plane at interface 1", "note": "In r²SCAN the bonding also changed over 5 Å from the defect (O207–Hf219, O208–Hf222 and Hf195–O242), which is particular to this model, and the bands' shifts include that dipole. Atoms there moved by up to 0.9 Å, so in another cell the energy could differ by half an eV or more. The barrier's shift is this form's, and not the defect's in general. In r²SCAN another form, in which no atom has left its site, is 1.13 eV higher, and at this cell's density shifts it by −0.06 eV instead of +0.27. ", "HSE06": 0.33, "LAK": 0.34, "r²SCAN": 0.31, "PBEsol": 0.28}, {"member": "TiN(111) with 5.2 more O per nm², 0.9 Å from the electrode's outer plane at interface 1", "note": "In r²SCAN the bonding also changed over 5 Å from the defect (Hf171–O235 and Hf171–O217), which is particular to this model, and the bands' shifts include that dipole. In PBEsol the oxide's inner atoms hold a little charge at the Fermi level, in the tails of the electrode's states or in states of their own. The clean oxide has filled states of its own in its gap, 0.7 and 1.3 eV under the Fermi level in r²SCAN. With a free spin HSE06 makes a false magnet of this electrode (0.12 μB on its average atom), so its values here have no spin. The Ti-ended electrode has taken more than the further oxygen, and has left three or four neutral O vacancies through the film, so this oxide is reduced, and most of its inner sites lie near one. ", "HSE06": 0.37, "LAK": 0.33, "r²SCAN": 0.29, "PBEsol": 0.21}, {"member": "Ti₃AlC(001), 0.9 Å from the electrode's outer plane at interface 1", "note": "In r²SCAN and PBEsol the oxide's inner atoms hold a little charge at the Fermi level, in the tails of the electrode's states or in states of their own. With a free spin HSE06 makes a false magnet of this electrode (0.10 μB on its average atom), so its values here have no spin.", "HSE06": 0.06, "LAK": 0.07, "r²SCAN": 0.06, "PBEsol": 0.04}, {"member": "W(110) with 6.2 more O per nm², 1.2 Å from the electrode's outer plane at interface 1", "HSE06": 0.01, "LAK": 0.02, "r²SCAN": 0.02, "PBEsol": 0.02}, {"member": "W(110), 1.6 Å from the electrode's outer plane at interface 1", "note": "In r²SCAN this glass's bands lie about 0.3 eV lower in its middle than near its faces, which a charged defect feels, and which the given edges average out. ", "HSE06": 0.03, "LAK": 0.02, "r²SCAN": 0.02, "PBEsol": 0.02}], "agreement": {"margin": 0.02, "all methods": {"on_each_member's_sign": {"agree": 7, "disagree": 0, "too_close_to_tell": 3}, "on_each_pair's_order": {"agree": 38, "disagree": 1, "too_close_to_tell": 6}}, "LAK against HSE06": {"on_each_member's_sign": {"agree": 7, "disagree": 0, "too_close_to_tell": 3}, "on_each_pair's_order": {"agree": 40, "disagree": 0, "too_close_to_tell": 5}, "mean_difference": -0.001, "mean_absolute_difference_as_percent_of_the_mean_size": 9.7, "mean_absolute_difference_in_changes_between_members_as_percent_of_their_mean_size": 9.5}, "r²SCAN against HSE06": {"on_each_member's_sign": {"agree": 7, "disagree": 0, "too_close_to_tell": 3}, "on_each_pair's_order": {"agree": 40, "disagree": 0, "too_close_to_tell": 5}, "mean_difference": -0.008, "mean_absolute_difference_as_percent_of_the_mean_size": 13.4, "mean_absolute_difference_in_changes_between_members_as_percent_of_their_mean_size": 15.0}, "PBEsol against HSE06": {"on_each_member's_sign": {"agree": 7, "disagree": 0, "too_close_to_tell": 3}, "on_each_pair's_order": {"agree": 39, "disagree": 1, "too_close_to_tell": 5}, "mean_difference": -0.016, "mean_absolute_difference_as_percent_of_the_mean_size": 25.4, "mean_absolute_difference_in_changes_between_members_as_percent_of_their_mean_size": 29.8}}}]}